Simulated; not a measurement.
{"formula": "K2Cr2SnS6", "space_group": "C2/m", "property": "magnetic ground state among collinear orders", "method": {"name": "r²SCAN", "program": "dft", "known_error": "On insulators without a U in our tests, it told rightly whether a magnet has a net moment or is an antiferromagnet in 124 of 135, missed measured ordered moments by 0.4 μB on average, and gave an order to 9 of 22 that really have none. Its competing phases and elements may have used any of our builds. Put on one zero, their energies agreed within 0.13 meV per atom in nine of ten, but about one magnetic run in fifty ended in another state."}, "notes": ["The moments are spins alone, and a site's is that within a sphere whose radius is about 0.4 of its atom's shortest bond.", "A label such as S2 counts that element's sites, in the structure's order.", "The values with spin–orbit coupling rest on a further run, with no atom moved and the spins started along c. All the others leave it out."], "caution": "Some of these results are doubtful; see the notes after them.", "values": {"magnetic_order": "antiferromagnetic", "kind_of_order_is_decided_in_this_method": true, "net_moment_μB_per_formula_unit": 0.0, "site_moments_μB": {"Cr": [2.77, -2.77], "S2": [0.07, -0.07]}, "with_spin_orbit": {"sizes_of_spin_moments_μB": {"Cr": 2.77}}, "without_it_on_the_same_k_points": {"sizes_of_spin_moments_μB": {"Cr": 2.77}}, "list_of_orders": [{"order": "the ground state's order (spins opposed in none of the Cr–Cr pairs at 3.61 Å, all at 3.65 Å and all at 7.70 Å)", "energy_meV_per_magnetic_atom": -5.2}, {"order": "spins opposed in none of the Cr–Cr pairs at 3.61 Å, all at 3.65 Å and none at 7.70 Å", "energy_meV_per_magnetic_atom": -5.1}, {"order": "spins opposed in half of the Cr–Cr pairs at 3.61 Å, none at 3.65 Å and all at 7.70 Å", "energy_meV_per_magnetic_atom": -3.9}, {"order": "spins opposed in half of the Cr–Cr pairs at 3.61 Å, none at 3.65 Å and none at 7.70 Å", "energy_meV_per_magnetic_atom": -3.9}, {"order": "parallel spins", "energy_meV_per_magnetic_atom": 0}, {"order": "spins opposed in all of the Cr–Cr pairs at 3.61 Å, none at 3.65 Å and all at 7.70 Å", "energy_meV_per_magnetic_atom": 15.3}]}, "structure": {"cell": {"a": 6.255, "b": 10.884, "c": 7.7, "beta": 105.17}, "sites": [["K", "4g", 0, 0.1641, 0], ["Cr", "4h", 0, 0.3329, 0.5], ["Sn", "2c", 0, 0, 0.5], ["S", "4i", 0.289, 0, 0.3185], ["S", "8j", 0.2321, 0.1742, 0.6794]], "relaxed_in": "r²SCAN", "starting_structure": "a calculated one from the Alexandria database"}, "ground_state": {"method": "r²SCAN", "program": "dft", "energy_above_hull_meV_per_atom": 0}, "notes_on_the_results": {"notes": ["By their coarse meshes of k-points, the list's energies can be several meV off.", "Spins are parallel out to 3.61 Å, and opposed in all of the Cr–Cr pairs at 3.64 Å.", "This is the lowest state found from 13 collinear starts. The list's distances and energies, per Cr, are from rougher runs with fewer k-points, on the structure relaxed from parallel spins. With the two compared states relaxed and with the full k-points, this state lies 5.9 meV per Cr below parallel spins. The list leaves out further states, from 0.0 up.", "Without a U, the gap in r²SCAN of a compound with moments on an open d shell can be several times too narrow."]}}